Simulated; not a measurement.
{"formula": "TlPb2MnCl8", "space_group": "P2/m", "property": "magnetic ground state among collinear orders", "method": {"name": "r²SCAN+U+rVV10 (U = 1.7 eV on Mn)", "program": "dft", "known_error": "On oxides and halides with a U in our tests, it told rightly whether a magnet has a net moment or is an antiferromagnet in 158 of 184, missed measured ordered moments by 0.3 μB on average, and gave an order to 10 of 11 that really have none. Its competing phases and elements may have used any of our builds. Put on one zero, their energies agreed within 0.13 meV per atom in nine of ten, but about one magnetic run in fifty ended in another state."}, "notes": ["The moments are spins alone, and a site's is that within a sphere whose radius is about 0.4 of its atom's shortest bond.", "A label such as Cl1 counts that element's sites, in the structure's order.", "The values with spin–orbit coupling rest on a further run, with no atom moved and the spins started along c. All the others leave it out.", "In our tests on five chlorides and bromides, the gap in r²SCAN with a U was up to 1.5 eV too narrow."], "caution": "Some of these results are doubtful; see the notes after them.", "structure": {"cell": {"a": 6.262, "b": 8.3, "c": 6.582, "beta": 90.28}, "sites": [["Tl", "1a", 0, 0, 0], ["Pb", "2l", 0.5, 0.2609, 0.5], ["Mn", "1b", 0, 0.5, 0], ["Cl", "2m", 0.2477, 0, 0.6481], ["Cl", "2n", 0.2236, 0.5, 0.6781], ["Cl", "4o", 0.2338, 0.2746, 0.1408]], "relaxed_in": "r²SCAN+U+rVV10 (U = 1.7 eV on Mn)", "starting_structure": "a calculated one from the Alexandria database"}, "values": {"magnetic_order": "antiferromagnetic", "kind_of_order_is_decided_in_this_method": true, "net_moment_μB_per_formula_unit": 0.0, "site_moments_μB": {"Tl": [0.25, -0.25], "Mn": [4.48, -4.48], "Cl1": [0.08, -0.08], "Cl3": [0.05, -0.05]}, "with_spin_orbit": {"sizes_of_spin_moments_μB": {"Tl": 0.25, "Mn": 4.48}}, "without_it_on_the_same_k_points": {"sizes_of_spin_moments_μB": {"Tl": 0.25, "Mn": 4.48}}, "list_of_orders": [{"order": "the ground state's order (spins opposed in all of the Mn–Mn pairs at 6.26 Å, all at 6.58 Å and none at 8.30 Å)", "energy_meV_per_magnetic_atom": -14.4}, {"order": "spins opposed in none of the Mn–Mn pairs at 6.26 Å, all at 6.58 Å and none at 8.30 Å", "energy_meV_per_magnetic_atom": -3.4}, {"order": "spins opposed in all of the Mn–Mn pairs at 6.26 Å, none at 6.58 Å and none at 8.30 Å", "energy_meV_per_magnetic_atom": -3.4}, {"order": "parallel spins", "energy_meV_per_magnetic_atom": 0}]}, "ground_state": {"method": "r²SCAN+U+rVV10", "program": "dft", "energy_above_hull_meV_per_atom": 102}, "notes_on_the_results": {"notes": ["By their coarse meshes of k-points, the list's energies can be several meV off.", "Spins are opposed in all of the Mn–Mn pairs at 6.26 Å and in all at 6.58 Å. The spins form alternating (1 0 −1) layers, 4.5 Å apart. With its spins parallel, the net moment is 4.08 μB per formula unit, which counts the spin outside the spheres too.", "This is the lowest state found from 12 collinear starts. The list's distances and energies, per Mn, are from rougher runs with fewer k-points, on the structure relaxed from parallel spins. With the full k-points, and relaxed only where that promised a gain, this state lies 13.6 meV per Mn below parallel spins. Relaxing this order promised next to no gain, so its structure is the one to which the parallel start relaxed. The list leaves out further states, from +32 up.", "The electrons with a U may settle in several states, and this is the lowest that a search found in this cell."]}}